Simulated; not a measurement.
{"formula": "MgZn7Se8", "space_group": "F-43m", "property": "a dopant's or impurity's charge states, levels and formation energy", "of": {"defect": "interstitial Cl"}, "series": ["Guests between the atoms in MgZn7Se8 (F-43m)", "Cl between the atoms in different crystals"], "results": {"r²SCAN": {"method": {"name": "r²SCAN supercell at one k-point, searched from several starting structures in PBEsol, corrected for its size, and set against HSE06's band edges, with the energies of the states that are stable or nearly so from a larger supercell of 128 atoms", "program": "VASP 6.6.1 for the supercells and the alignment of the band edges, and our DFT code for the host's permittivities, gap in HSE06 and competing phases, with our own scripts for the search, the relaxations and the size correction", "known_error": "As it's run here, against 10 measured levels of interstitials (all in Si or Ge), this method was 0.08 eV off on average, or 7% of the gap (18% at worst), where guessing mid-gap is 27% off. Any that it didn't find in the gap (2) count as at its edge. That passed our mark. The tests of the method as it's run here weren't blind: the calculation, and our rules for which values count, were refined after results on those cases had been seen, though nothing was fitted to them. Formation energies were checked only for 8 interstitial 3d metals in Si, and were 0.43 eV (16%) from measured ones on average, and mostly too low.", "formation_energies": "They are VASP's, all lowered by 0.01 eV, which is our DFT code's difference from it on single points at a charge of +1, each with its own elements. That is because VASP's PAW files here are lighter."}, "values": {"host_band_gap_in_HSE06_eV": 2.5, "stable_charges": [1, -1], "transition_levels": [{"charges": "+1/-1", "above_valence_band_eV": 1.35, "below_conduction_band_eV": 1.15}], "formation_energy_with_fermi_level_at_valence_band_top_eV": {"+1": 1.83, "-1": 4.53}, "formation_energy_with_fermi_level_in_mid_gap_eV": 3.08, "growth_for_these_energies": {"favours_the_defect": "most", "chemical_potentials_from_elements_at_0_K_eV": {"Cl": -1.79}, "in_equilibrium_with": ["the phases into which the crystal would decompose, in its place", "solid MgSe₂ from the Materials Project", "solid MgSe from the Materials Project", "solid MgCl₂ from the Materials Project"]}}, "bader_charges": {"method": "Bader's partition of r²SCAN's density in our DFT code, on VASP's structures and spins, in units of e. They are usually much smaller than formal charges.", "by_the_cell's_charge": {"+1": {"guest": -0.72, "nearest_neighbours": [{"element": "Mg", "count": 1, "mean_charge": 1.67, "in_the_perfect_crystal": 1.64}, {"element": "Zn", "count": 2, "mean_charge": 0.89, "in_the_perfect_crystal": 0.84}, {"element": "Se", "count": 1, "mean_charge": -0.47, "in_the_perfect_crystal": -1.05}]}, "−1": {"guest": -0.78, "nearest_neighbours": [{"element": "Mg", "count": 1, "mean_charge": 1.66, "in_the_perfect_crystal": 1.64}, {"element": "Zn", "count": 3, "mean_charge": 0.91, "in_the_perfect_crystal": 0.84}]}}}, "second_code": {"method": "Our DFT code repeated the stable states in r²SCAN as single points on VASP's structures and spins, with its own PAW files and its own energies of the elements. It then searched each for a lower electronic state, with the spin free and the atoms held. The structures, the band edges, any change in a larger supercell and any hydrogen-like estimate are taken from the first calculation, so those aren't checked.", "levels_above_valence_band": {"(+1/−1)": {"VASP_eV": 1.35, "dft_eV": 1.36, "difference_as_percent_of_the_gap": 0.3}}, "formation_energy_from_the_elements_in_mid_gap": {"VASP_eV": 1.3, "dft_eV": 1.29, "difference_as_percent": -0.7}, "search_by_charge": {"+1": "It found no state more than 0.05 eV lower.", "−1": "It found no state more than 0.05 eV lower."}}}, "HSE06": {"method": {"name": "HSE06 supercell at one k-point, with the atoms relaxed from where r²SCAN left them after a search in PBEsol, and corrected for its size, with r²SCAN's changes of energy in a larger supercell of 128 atoms", "program": "Our DFT code, after the semilocal runs in VASP 6.6.1, with our own scripts for the search, the relaxations and the size correction", "known_error": "As it's run here, against 9 measured levels of interstitials (all in Si or Ge), this method was 0.13 eV off on average, or 12% of the gap (28% at worst), where guessing mid-gap is 26% off. Any that it didn't find in the gap (2) count as at its edge. That missed our pass mark, since it lacked over a fifth of the levels. It gave no value for 1 more. The tests of the method as it's run here weren't blind: the calculation, and our rules for which values count, were refined after results on those cases had been seen, though nothing was fitted to them."}, "values": {"host_band_gap_eV": 2.5, "stable_charges": [1, -1], "transition_levels": [{"charges": "+1/-1", "above_valence_band_eV": 1.4, "below_conduction_band_eV": 1.1}]}}, "DD-RSH-CAM": {"method": {"name": "DD-RSH-CAM supercell at one k-point, with the atoms relaxed from where r²SCAN left them after a search in PBEsol, and corrected for its size, with r²SCAN's changes of energy in a larger supercell of 128 atoms", "program": "Our DFT code, after the semilocal runs in VASP 6.6.1, with our own scripts for the search, the relaxations and the size correction", "known_error": "As it's run here, against 9 measured levels of interstitials (all in Si or Ge), this method was 0.23 eV off on average, or 20% of the gap (54% at worst), and mostly too high, where guessing mid-gap is 26% off. Any that it didn't find in the gap (2) count as at its edge. That missed our pass mark, since it lacked over a fifth of the levels. It gave no value for 1 more. The tests of the method as it's run here weren't blind: the calculation, and our rules for which values count, were refined after results on those cases had been seen, though nothing was fitted to them."}, "values": {"host_band_gap_eV": 3.2, "stable_charges": [1, -1], "transition_levels": [{"charges": "+1/-1", "above_valence_band_eV": 1.67, "below_conduction_band_eV": 1.53}]}}}, "agreement": "The functionals r²SCAN, HSE06 and DD-RSH-CAM agree that this defect can turn positive (a donor level) or negative (an acceptor level), and that it is stable at a charge of +1 and −1. A level counts here however deep it is, and needn't dope the crystal. The one level that can be compared is (+1/−1): r²SCAN, HSE06 and DD-RSH-CAM put it 54%, 56% and 52% of the way up their gaps, and differ by 4% of the gap. These results aren't independent: the hybrids start from r²SCAN's structures and spins, or from each other's, and try no other charge, and r²SCAN takes HSE06's band edges.", "formation_energy_from_the_elements_in_mid_gap": {"about": "The guest comes from its element at 0 K, and any atom that it replaces returns to its own, so no compound limits their chemical potentials. The Fermi level is in the middle of HSE06's gap, and each method has its own lowest charge there. The elements have r²SCAN's structures and magnetic orders in each method, but for weak moments and moves worth under 0.05 eV, and any change that r²SCAN found in a larger supercell is added in each. Unless it's noted otherwise, the r²SCAN and rev-vdW-DF2 values are VASP's, shifted by our DFT code's difference from it on single points in r²SCAN. The HSE06 value comes from the same code and supercells as its levels, with no dispersion forces. The rev-vdW-DF2 value comes from single points in VASP on r²SCAN's structures and spins, at each charge within 0.5 eV of the lowest in r²SCAN. HSE06's and rev-vdW-DF2's formation energies haven't been checked against measurements.", "r²SCAN": {"program": "VASP, shifted towards our DFT code", "charge": 1, "energy_eV": 1.29}, "HSE06": {"program": "our DFT code", "charge": 1, "energy_eV": 1.48, "by_charge_with_fermi_level_at_valence_band_top_eV": {"+1": 0.23, "−1": 3.03}}, "rev-vdW-DF2": {"program": "VASP, shifted towards our DFT code", "charge": 1, "energy_eV": 1.11}, "agreement": {"on_the_sign": "they agree", "spread_eV": 0.37, "spread_as_percent_of_the_mean_size": 29}}, "explaining_quantities": {"about": "These are for the first supercell, and the charges that came out stable, except those whose energy is only an estimate. Each functional relaxes from the last one's structure, and stops once it's predicted to gain under 8 meV more (16 in r²SCAN, after its first step), so distances may be a few hundredths of an Å off its own minimum, or still the last one's. One k-point can split bonds that should be equal, by as much as 6% for a soft centre in a narrow gap, and so a splitting of that size doesn't show a real distortion. A guest's move off its site may be false too. Orbitals are Kohn–Sham ones at the supercell's one k-point, which misses the band edges, and count from that functional's own valence-band top with no correction for the cell's charge, so they aren't transition levels. The nearest atoms needn't all be bonded.", "host_band_edges_on_r²SCAN's_structure_with_the_mean_potentials_aligned": {"r²SCAN": {"valence_band_top_eV": 0.0, "conduction_band_bottom_eV": 1.95}, "HSE06": {"valence_band_top_eV": -0.34, "conduction_band_bottom_eV": 2.16}}, "host_static_permittivity_in_r²SCAN_principal_values": [9.2, 9.2, 9.2], "r²SCAN": {"moments_and_shares": "within VASP's atomic spheres", "by_charge": {"+1": {"nearest_atoms_Å": {"Zn": [2.4, 2.65], "Mg": [2.47], "Se": [2.75]}, "largest_move_of_a_host_atom_Å": 1.9, "the_cell's_moment_μB": 0, "highest_filled_orbital": {"eV": -0.19, "percent_on_the_guest": 0}, "lowest_empty_orbital": {"eV": 2.7, "percent_on_the_guest": 10}}, "-1": {"nearest_atoms_Å": {"Mg": [2.36], "Zn": [2.44, 2.46, 2.46]}, "largest_move_of_a_host_atom_Å": 0.24, "the_cell's_moment_μB": 0, "highest_filled_orbital": {"eV": 0.09, "percent_on_the_guest": 16}, "lowest_empty_orbital": {"eV": 2.87, "percent_on_the_guest": 0}}}}, "HSE06": {"moments_and_shares": "Hirshfeld's and Voronoi's, in our DFT code", "by_charge": {"+1": {"nearest_atoms_Å": {"Zn": [2.4, 2.64], "Mg": [2.46], "Se": [2.75]}, "largest_move_of_a_host_atom_Å": 1.93, "the_cell's_moment_μB": 0, "highest_filled_orbital": {"eV": -0.21, "percent_on_the_guest": 0}, "lowest_empty_orbital": {"eV": 3.34, "percent_on_the_guest": 1}}, "-1": {"nearest_atoms_Å": {"Mg": [2.36], "Zn": [2.44, 2.46, 2.46]}, "largest_move_of_a_host_atom_Å": 0.22, "the_cell's_moment_μB": 0, "highest_filled_orbital": {"eV": 0.09, "percent_on_the_guest": 13}, "lowest_empty_orbital": {"eV": 3.44, "percent_on_the_guest": 0}}}}, "DD-RSH-CAM": {"moments_and_shares": "Hirshfeld's and Voronoi's, in our DFT code", "by_charge": {"+1": {"nearest_atoms_Å": {"Zn": [2.39, 2.62], "Mg": [2.45], "Se": [2.75]}, "largest_move_of_a_host_atom_Å": 1.93, "the_cell's_moment_μB": 0, "highest_filled_orbital": {"eV": -0.21, "percent_on_the_guest": 0}, "lowest_empty_orbital": {"eV": 3.99, "percent_on_the_guest": 5}}, "-1": {"nearest_atoms_Å": {"Mg": [2.36], "Zn": [2.44, 2.45, 2.45]}, "largest_move_of_a_host_atom_Å": 0.21, "the_cell's_moment_μB": 0, "highest_filled_orbital": {"eV": 0.11, "percent_on_the_guest": 14}, "lowest_empty_orbital": {"eV": 4.14, "percent_on_the_guest": 0}}}}}, "structure": {"host": {"relaxed_in": "r²SCAN", "relaxed_by": "our DFT code", "cell": {"a": 11.404}, "sites": [["Mg", "4a", 0, 0, 0], ["Zn", "4b", 0.5, 0.5, 0.5], ["Zn", "24g", 0.0001, 0.25, 0.25], ["Se", "16e", 0.128, 0.128, 0.128], ["Se", "16e", 0.6251, 0.6251, 0.6251]], "starting_structure": "an ordered model of a disordered alloy, made by putting other elements into a structure from the Materials Project or the Crystallography Open Database and relaxing it with the learned potential PET-OMat"}, "defect_in_r²SCAN": {"supercell_vectors_Å": [[0.0, 11.404, 0.0], [-11.404, 0.0, 0.0], [0.0, 0.0, 11.404]], "the_16_nearest_atoms_from_the_guest_by_charge_Å": {"+1": [["Zn", 1.2, -1.81, 1.02], ["Mg", 0.65, 1.1, -2.12], ["Zn", -2.1, 1.39, 0.82], ["Se", -1.9, -0.07, -1.99], ["Se", 2.47, -0.19, 2.29], ["Se", -0.51, 2.67, 2.17], ["Se", 2.29, 2.6, -0.73], ["Zn", -1.9, -2.39, -2.09], ["Se", -0.56, -3.03, 2.13], ["Zn", 0.91, 1.22, 3.6], ["Se", 2.35, -3.05, -0.7], ["Se", -3.32, -0.26, 2.08], ["Zn", 3.74, 1.24, 0.7], ["Zn", 0.95, 4.03, 0.72], ["Se", 2.3, -0.23, -3.53], ["Zn", -1.92, -1.61, 3.6]], "-1": [["Mg", -1.36, 1.37, -1.36], ["Zn", -1.4, -1.42, 1.41], ["Zn", 1.42, 1.39, 1.44], ["Zn", 1.43, -1.43, -1.4], ["Se", 0.04, -3.08, 0.02], ["Se", 3.08, -0.03, 0.03], ["Se", 0.06, -0.06, -3.08], ["Se", 0.06, 3.09, 0.06], ["Se", -3.09, -0.05, 0.04], ["Se", 0.04, -0.03, 3.09], ["Zn", 1.48, 1.42, -4.31], ["Zn", -4.32, 1.42, 1.48], ["Zn", -1.42, -1.48, -4.32], ["Zn", 1.48, 4.33, -1.41], ["Zn", -1.42, 4.32, 1.48], ["Zn", 4.36, 1.42, -1.41]]}}}, "notes": {"on all the methods": ["Charges from +1 to −1 were calculated, in a supercell of 64 atoms whose images lie 11.4 Å apart. There, at one mean-value k-point, away from Γ, VASP relaxed 80 defect structures with PBEsol, and then, with r²SCAN, the best at each charge that the defect held. A relaxation stops, often at its first step in the second functional, once it is predicted to gain under 4 meV more in the first or 8 meV in the second (16 after its first step), and that gain is counted. One that runs out of steps may have up to 50 meV left. The size correction (after Kumagai and Oba) uses a static permittivity of 9.2. Of the structures in PBEsol, 48 began from random places, at charges of +1 and −1. An earlier best structure at each such charge was also relaxed further in PBEsol, towards a tolerance of 0.2 meV. Where PBEsol left other forms near the best there, the lowest few were relaxed in r²SCAN too. Last, three in PBEsol began from the best structure of a nearby charge. That stage found no clearly lower state that is counted.", "Only its likeliest places and some random ones were calculated, so a lower one may have been missed.", "A guest that takes a host atom's site, and leaves that atom between the others, can count as this defect too, but the search often misses such forms. The values aren't compared with those of the two as separate defects, which may cost less.", "Only the nearest neighbours are listed, so longer bonds may be left out.", "Every value leaves out spin–orbit coupling, which in r²SCAN narrows the host's gap by 0.12 eV (6%).", "The host was relaxed with its symmetry kept. On a coarser k-mesh that both codes took, VASP's gap with the supercell's PAW files differs from our DFT code's in HSE06 by −0.019 eV (−0.7%), and in DD-RSH-CAM by −0.023 eV (−0.7%).", "DD-RSH-CAM's share of exact exchange comes from the electronic permittivity in r²SCAN, and wasn't made self-consistent. Fitted to the screening in the random-phase approximation on r²SCAN's bands, its inverse range is 1.22 Å⁻¹.", "The search can still miss a lower structure. In 91 settled defects of a random sample, twelve further random starting structures at each charge that they held lowered the least energy at some Fermi level by over 0.1 eV in 11, in r²SCAN's first supercell. The median of those falls was 0.4 eV (17% of the gap), and the largest 1.9 eV. Counting unstable charges too, 27 of 424 states fell by over 0.1 eV. This record's search had one more round than was tested there, and how often that still misses a structure wasn't measured.", "To scale any error here, 0.1 eV is 4% of this crystal's gap in HSE06. The tests and other runs of ours that the methods' notes cite mostly used earlier builds of the programs."], "on r²SCAN": ["Aligned by the mean electrostatic potential, HSE06's valence-band top lies 0.34 eV below r²SCAN's, and its conduction-band bottom 0.20 eV above r²SCAN's, whose gap is 1.95 eV with the supercell's settings. Unless it is said below, a deep level stays put while those edges move, so its depth changes by that edge's shift.", "With r²SCAN, VASP also relaxed the states that are stable or nearly so in a larger supercell, of 128 atoms whose images lie 16.1 Å apart, and corrected them likewise. That changed their energies by +0.18 eV at +1, +0.03 eV at 0, +0.11 eV at 0 with the electron trapped and +0.06 eV at −1. The results include those changes, while the structures are the first cell's. Any other charge takes the change of the nearest one that was repeated without a trapped carrier. Counting from the valence-band top, the first cell alone gave (+1/−1) at 1.41 eV. A still larger cell might move the formation energy by up to as much again, either way.", "The level (+1/−1) takes more than one electron at once (negative U), and there the charge 0 lies 0.17 eV higher with its electron self-trapped (and its self-interaction taken out).", "At a charge of −1, it has 1 Mg at 2.36 Å and 3 Zn at 2.45 Å. At a charge of +1, it has 2 Zn at 2.40 to 2.65 Å, 1 Mg at 2.47 Å and 1 Se at 2.75 Å, and one Se atom has moved 1.9 Å away from it, and two Se have formed a bond of 2.40 Å.", "These energies put the crystal 8 meV per atom above its competing phases of other formulas, which is within the functional's error, so it is taken as level with them, which narrows the chemical potentials' range or fixes them. From its element at 0 K, whatever else that would form, it costs 1.79 eV less.", "These further numbers aren't settled. The distortion that traps the electron costs 0.92 eV, so that its light would peak at 0.60 eV.", "With the Fermi level at the valence-band top, the formation energy is 3.35 eV at a charge of 0. By these runs that charge is never stable.", "Cl₂ is taken as no richer than at 1000 K and 1 bar, and all else is at 0 K.", "HSE06 often makes so wide a gap too narrow, by a few tenths of an eV or, in the widest, by over 2 eV, so levels may lie further from one edge or both than is given, and one just inside the true gap may be missed. The edges' error also passes into the formation energies of charged states, and of those with a shallow or localised carrier.", "The chemical potentials rest on energies at 0 K in r²SCAN, by our DFT code, of the elements, the host and any competing phases, each relaxed within its symmetry and searched for lower magnetic states in small cells. Those phases were picked from lists of known and predicted crystals by earlier calculations and learned potentials' estimates, so one may have been missed. Unmeasured cells that seem to be only the host with a little of the guest weren't counted."], "on HSE06": ["Our DFT code then relaxed the perfect cell and four of the defect's structures in HSE06, on the same lattice. The perfect cell's atoms hardly moved. The valence-band top and the gap of 2.50 eV are HSE06's by our DFT code for the crystal's own cell, whose atoms were relaxed likewise, but on a k-mesh and with its symmetry kept. That hardly changed the gap.", "At each structure's end our DFT code searched for a lower electronic state, with the net spin free. The atoms were held in that search, so it can miss a state that is lower only once they have moved. For the states that count it found none more than 0.03 eV lower.", "With r²SCAN, VASP also relaxed the states that are stable or nearly so in a larger supercell, of 128 atoms whose images lie 16.1 Å apart, and corrected them likewise. That changed their energies by +0.18 eV at +1, +0.11 eV at 0 and +0.06 eV at −1. HSE06 wasn't run in that cell, and its energies at those charges are given the same changes. Any other charge takes the change of the nearest one that was repeated without a trapped carrier. Where its own electron is spread and not trapped, that state takes the change of the one without it.", "As the Fermi level rises through the gap, the defect's charge goes from +1 to −1. (+1/−1) lies 1.40 eV above the valence-band top and 1.10 eV below the conduction-band bottom. It takes more than one electron at once (negative U), and there the charge 0 lies 0.38 eV higher.", "Counting from the valence-band top, the study from r²SCAN's energies, in the same gap, has (+1/−1) at 1.35 eV.", "At a charge of −1, it has 1 Mg at 2.36 Å and 3 Zn at 2.46 Å. At a charge of +1, it has 2 Zn at 2.40 to 2.64 Å, 1 Mg at 2.46 Å and 1 Se at 2.75 Å, and one Se atom has moved 1.9 Å away from it, and two Se have formed a bond of 2.37 Å.", "The defect's own relaxation in HSE06 gained 0.01 eV at +1, 0.02 eV at 0 and 0.02 eV at −1.", "The following capture's numbers are only for information, and aren't settled, since one of its two states isn't counted as stable. At a charge of 0 the defect can capture an electron from the conduction-band bottom, which frees 1.48 eV. The atoms then rearrange, by 16.5 amu^½ Å in mass-weighted distance, and give 1.49 eV to phonons, which is more than that, so it gives off no light. Of that relaxation, 0.08 eV is the correction for the cell's size, mostly for the ions' polarisation beyond it. The motion and its forces are only those within the cell. An atom moves by 1.5 Å or more, even to the nearest copy of the final structure. Any error in HSE06's gap passes into these energies. So this capture's relaxation may include a step from one well to another, which one pair of parabolas doesn't describe, and no phonon energy, Huang–Rhys factor, barrier or width is given. This capture is at the level (0/−1), 1.02 eV above the valence-band top and 1.48 eV below the conduction-band bottom. That isn't among the levels above, since the state at a charge of 0 misses being stable by 0.38 eV where it comes nearest. In that state, with one unpaired electron and 53% of the atoms' spin on one Se, it has 1 Zn at 2.28 Å, 1 Mg at 2.44 Å and 1 Se at 2.68 Å, and one Se atom has moved 1.3 Å away from it.", "HSE06 often makes so wide a gap too narrow, by a few tenths of an eV or, in the widest, by over 2 eV, so levels may lie further from one edge or both than is given, and one just inside the true gap may be missed."], "on DD-RSH-CAM": ["Our DFT code then relaxed the perfect cell and four of the defect's structures in DD-RSH-CAM, on the same lattice. The perfect cell's atoms moved by up to 0.01 Å, which gained 0.02 eV, and the defect's structures were given the same moves beforehand. The valence-band top and the gap of 3.20 eV are DD-RSH-CAM's by our DFT code for the crystal's own cell, whose atoms were relaxed likewise, but on a k-mesh and with its symmetry kept. That hardly changed the gap. DD-RSH-CAM's share of exact exchange falls from 100% at short range to 16% at long range, which is the inverse of the crystal's electronic permittivity, and is half way between at 0.4 Å.", "At each structure's end our DFT code searched for a lower electronic state, with the net spin free. The atoms were held in that search, so it can miss a state that is lower only once they have moved. For the states that count it found none more than 0.03 eV lower.", "With r²SCAN, VASP also relaxed the states that are stable or nearly so in a larger supercell, of 128 atoms whose images lie 16.1 Å apart, and corrected them likewise. That changed their energies by +0.18 eV at +1, +0.11 eV at 0 and +0.06 eV at −1. DD-RSH-CAM wasn't run in that cell, and its energies at those charges are given the same changes. Any other charge takes the change of the nearest one that was repeated without a trapped carrier. Where its own electron is spread and not trapped, that state takes the change of the one without it.", "As the Fermi level rises through the gap, the defect's charge goes from +1 to −1. (+1/−1) lies 1.67 eV above the valence-band top and 1.53 eV below the conduction-band bottom. It takes more than one electron at once (negative U), and there the charge 0 lies 0.43 eV higher.", "Counting from the valence-band top, the study from r²SCAN's energies, in HSE06's gap of 2.5 eV, has (+1/−1) at 1.35 eV. That puts (+1/−1) 1.15 eV below HSE06's conduction-band bottom.", "At a charge of −1, it has 1 Mg at 2.36 Å and 3 Zn at 2.45 Å. At a charge of +1, it has 2 Zn at 2.39 to 2.62 Å, 1 Mg at 2.45 Å and 1 Se at 2.75 Å, and one Se atom has moved 1.9 Å away from it, and two Se have formed a bond of 2.37 Å.", "The defect's own relaxation in DD-RSH-CAM gained 0.02 eV at +1, 0.02 eV at 0 and 0.01 eV at −1.", "The following capture's numbers are only for information, and aren't settled, since one of its two states isn't counted as stable. At a charge of 0 the defect can capture an electron from the conduction-band bottom, which frees 1.96 eV. The atoms then rearrange, by 16.5 amu^½ Å in mass-weighted distance, and give 1.67 eV to phonons, so the emission peaks at 0.29 eV. Of that relaxation, 0.08 eV is the correction for the cell's size, mostly for the ions' polarisation beyond it. The motion and its forces are only those within the cell. An atom moves by 1.5 Å or more, even to the nearest copy of the final structure. Any error in DD-RSH-CAM's gap passes into these energies. So this capture's relaxation may include a step from one well to another, which one pair of parabolas doesn't describe, and no phonon energy, Huang–Rhys factor, barrier or width is given. This capture is at the level (0/−1), 1.24 eV above the valence-band top and 1.96 eV below the conduction-band bottom. That isn't among the levels above, since the state at a charge of 0 misses being stable by 0.43 eV where it comes nearest. In that state, with one unpaired electron and 55% of the atoms' spin on one Se, it has 1 Zn at 2.28 Å, 1 Mg at 2.44 Å and 1 Se at 2.67 Å, and one Se atom has moved 1.3 Å away from it."]}, "run_times": ["HSE06 single point, with a search for lower states, in our DFT code, 2 runs (64 to 65 atoms): 225 to 665 s each on 8 vCPUs (Intel Xeon).", "HSE06 relaxation, with a search for lower states, in our DFT code, 5 runs (64 to 65 atoms): 282 to 1,700 s each on 8 vCPUs (AMD EPYC, Intel Xeon).", "HSE06 band edges of the host in our DFT code, 2 runs (16 atoms): 51 to 56 s each on 16 vCPUs (AMD EPYC, Intel Xeon).", "HSE06 relaxation of the host's own cell in our DFT code (16 atoms): 105 s on 8 vCPUs (Intel Xeon).", "DD-RSH-CAM single point, with a search for lower states, in our DFT code, 2 runs (64 to 65 atoms): 319 to 967 s each on 8 vCPUs (Intel Xeon).", "DD-RSH-CAM relaxation, with a search for lower states, in our DFT code, 5 runs (64 to 65 atoms): 873 to 5,366 s each on 8 vCPUs (AMD EPYC, Intel Xeon).", "DD-RSH-CAM band edges of the host in our DFT code, 2 runs (16 atoms): 73 to 107 s each on 16 vCPUs (AMD EPYC).", "DD-RSH-CAM relaxation of the host's own cell in our DFT code (16 atoms): 224 s on 8 vCPUs (Intel Xeon).", "HSE06 single point of a reference in our DFT code (2 atoms): 5 s on 8 vCPUs (AMD EPYC).", "r²SCAN single point, with a search for lower states, in our DFT code, 3 runs (64 to 65 atoms): 57 to 90 s each on 8 vCPUs (AMD EPYC, Intel Xeon).", "r²SCAN single point of a reference in our DFT code (2 atoms): 7 s on 8 vCPUs (Intel Xeon)."]}